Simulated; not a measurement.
{"formula": "Ca2BN2F", "space_group": "Pnma", "property": "surface energy and band edges", "of": {"face": "(1 0 0)", "termination": "Ca, with F at 0.14 Å beneath it as cut"}, "method": {"name": "r²SCAN on a slab, with HSE06 for the band edges that are marked so", "program": "dft", "known_error": "In our tests on ten faces, ionisation energies were on average 0.4 eV off in HSE06 and 0.8 in r²SCAN, and up to 1.1 and 1.7 too low (MgO), and seven faces' affinities 0.3 and 0.4 eV off on average, and up to 0.9 and 1.2; the surface energy is untested."}, "notes": ["The band edges are the crystal's own, and leave out the face's states in the gap.", "The cut breaks 11.0 Ca–F (2.37 to 2.45 Å) and 11.0 Ca–N (2.62 Å) bonds per nm², for the two new faces together.", "The slab is bare and stoichiometric. A learned potential (PET-OMat) chose its cut and starting positions, from which r²SCAN relaxed it, with its middle held. A reconstruction may have been missed.", "The remaining notes are on the crystal's structure and ground state.", "The gap in r²SCAN is typically 20 to 30% too narrow, by our tests."], "caution": "Some of these results are doubtful; see the notes after them.", "values": {"surface_energy_J_per_m2": 1.12, "ionisation_energy_eV": 3.19, "electron_affinity_eV": -0.26, "ionisation_energy_hse06_eV": 3.63, "electron_affinity_hse06_eV": -0.51, "gap_at_face_eV": 1.8, "empty_surface_states_below_conduction_bottom_eV": 1.64, "tensile_surface_stress_averaged_over_directions_N_per_m": -0.6, "outer_atoms_move_out_from_slab_middle_A": {"Ca": -0.24}}, "structure": {"cell": {"a": 9.151, "b": 3.649, "c": 9.948}, "sites": [["Ca", "4c", 0.0255, 0.25, 0.1568], ["Ca", "4c", 0.1755, 0.25, 0.5261], ["B", "4c", 0.2355, 0.25, 0.8246], ["N", "4c", 0.1533, 0.25, 0.9368], ["N", "4c", 0.3215, 0.25, 0.7178], ["F", "4c", 0.4593, 0.25, 0.105]], "relaxed_in": "r²SCAN", "starting_structure": "a calculated one from the Materials Project", "slab": {"atoms": 72, "thickness_A": 27.5, "surface_cell": {"a": 3.65, "b": 9.95, "gamma": 90.0}}}, "ground_state": {"method": "r²SCAN", "program": "dft", "energy_above_hull_meV_per_atom": 0, "magnetic_order": "none"}, "notes_on_the_results": {"notes": ["The lowest of the face's empty states lies only 1.38 eV under the vacuum level, and so may reach well outside the face."]}, "run_times": {"this_property": ["The learned potential PET-OMat, first guess at the structure, which DFT may not use (24 atoms): 10 s on 4 vCPUs (AMD EPYC).", "The learned potential PET-OMat, screening and relaxations of candidate slabs, 3 runs (at most 128 atoms): from 3.0 min (1 face) to 8.1 min (14 faces) on 16 vCPUs, summing to 14 min.", "r²SCAN relaxation in a fixed cell, 6 runs (cell with vacuum): from 22 s (48 atoms, 10 k-points, 6 steps) to 1.8 min (144 atoms, 4 k-points, 5 steps) on 16 vCPUs (AMD EPYC), summing to 4.6 min.", "r²SCAN single point, 8 runs (cell with vacuum): from 14 s (48 atoms, 8 k-points) to 73 s (144 atoms, 6 k-points) on 16 vCPUs (AMD EPYC), summing to 4.3 min.", "r²SCAN single point, 4 runs: from 12 s (24 atoms, 54 k-points) to 44 s (48 atoms, 8 k-points, cell with vacuum) on 4 vCPUs, summing to 1.8 min.", "r²SCAN single point with band energies, 3 runs (cell with vacuum): from 60 s (72 atoms, 18 k-points, bands at 21 k-points) to 2.8 min (144 atoms, 6 k-points, bands at 12 k-points) on 16 vCPUs (AMD EPYC), summing to 4.8 min.", "r²SCAN single point with band energies, 2 runs (24 atoms, bands at 1 k-point): 11 s (20 k-points) and 13 s (32 k-points) on 4 vCPUs (AMD EPYC).", "HSE06 single point with band energies (24 atoms, 20 k-points, bands at 1 k-point): 18 s on 16 vCPUs (AMD EPYC).", "HSE06 single point (96 atoms, 4 k-points, cell with vacuum): 51 min on 32 vCPUs (AMD EPYC).", "HSE06 single point, 2 runs (48 atoms, 8 k-points, cell with vacuum): 12 to 15 min each on 16 vCPUs (AMD EPYC).", "Together these used 42 vCPU-hours.", "These runs were for 3 cuts of its faces together."]}}